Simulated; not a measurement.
{"step": "Ti(CH3CH(CH3)O)* → Ti* + CH3CH(CH3)O*", "face": "C54-TiSi₂(111)", "about": "Part of a network of reactions for the thermal atomic layer deposition of TiSi2 on itself. The slab was cut from the crystal at rev-vdW-DF2's lattice (a = 4.805, b = 8.267, c = 8.541 Å), and is 6.9 Å thick, with its lowest 42% of atoms held and Si outermost. In rev-vdW-DF2 it had the lowest surface energy of 26 endings of 9 low-index faces that aren't polar, each in its smallest cell, at chemical potentials midway between those of the film's equilibria with its two neighbouring solids. In rev-vdW-DF2's tests of this slab with Cl, CO and an adatom, a finer k-mesh than the energies' moved an energy of adsorption by up to 0.01 eV (1.1%), a wider cell (where the site was the same) by 0.006 eV (0.5%), and more held layers by 0.04 eV (3.5%), where the percentages are of those energies' mean size. The film is taken to be this form of the crystal, though it may grow in another, or be amorphous.", "method": "Plane-wave PAW DFT in our DFT code. rev-vdW-DF2 made the structures and vibrations, from starts that learned potentials proposed, and r²SCAN+rVV10, optB88-vdW and RPBE are single points on those structures. optB88-vdW is close kin to rev-vdW-DF2, so their agreement shows little, and RPBE has no dispersion, so it binds large fragments too weakly. A star marks what is adsorbed. Each fragment is alone in its cell on a clean face, where a film that grows is crowded and rough. Energies are electronic, with no zero-point energy unless they say so. The slab is Ti24Si48, with its lowest 30 atoms held, in a cell of 1.36 nm² by 25 Å, with a dipole correction. Its k-mesh is 2×2 shifted for structures and 3×3 for energies, which are extrapolated from a Gaussian smearing of 0.2 eV. Each energy had a search for lower electronic states. rev-vdW-DF2's also tested for a magnet, and the other methods have spin only where it found one. Wavenumbers are with the slab held still, so by the reduced mass the stretch of a bond to one of its atoms is too low, by up to about half where that atom is much the lighter. Reactants and products are each at their lowest found, and apart, from runs that aren't among those timed here. Atoms count as bonded within 1.22 times the sum of their covalent radii plus 0.1 Å, and hollows of different stacking aren't told apart.", "search": "The learned potential PET-MAD began 18 scans and 40 guesses with the bonds half made, and refined the lowest, which it also tried at 24 other places. Another learned potential climbed from 32 copies of the lowest tops. DFT tried 4 of the lowest paths, and a lower one may exist. Moves between sites and conformers are taken to be faster than the step. One calculator jumped between all these structures, which is the likely cause of any warning on its trajectory's energy.", "known_errors": ["Against 15 barriers of small molecules on Ru, Rh, Ir and NiAl, derived from measurements (three are those of functionals that match molecular beams, one of them RPBE), the mean absolute error was 0.41 eV (46% of the mean size) in rev-vdW-DF2, 0.50 (55%) in r²SCAN+rVV10, 0.35 (39%) in optB88-vdW and 0.16 (18%) in RPBE. On average rev-vdW-DF2 put the 7 from the gas 0.56 eV (77%) too low, the 5 splittings on the surface 0.29 eV (31%) too low and the 3 recombinations 0.28 eV (22%) too high. In rev-vdW-DF2, 29 differences between them of over 0.2 eV (0.87 on average) were 58% off, and 86% had the right sign. So rev-vdW-DF2 missed our pass mark (0.2 eV and 25%, with differences under 50% off and 85% right in sign). RPBE met it. Trends between faces are barely tested. No measured case had a halogen, a precursor or a large ligand, or was on Mo or a silicide.", "In all 26 whole reactions that were checked against tabulated enthalpies (of metal halides, carbonyls and RuO₄), all four methods put the way from the gaseous precursor to the film too far uphill, by a mean 1.6 to 1.9 eV a molecule (47% to 57% of the mean size). Their spread doesn't show this error, and how it's shared among the steps is unknown.", "A random 162 steps were searched again on PET-MAD alone, about three times as hard and from another seed. In rev-vdW-DF2 its top was over 0.1 eV lower (about 14% of a typical barrier) in 24, and that much higher in 11. Only 10 of the lower ones were converged saddles that lead to the products, and those were at most 0.5 eV lower.", "As a test of the program alone, VASP made r²SCAN+rVV10 single points on the same structures for 1099 steps of smaller fragments without spin. Its barriers differed from our DFT code's by a mean 0.004 eV (0.6% of their mean size), and by at most 0.03."], "outcome": "In DFT a rough band between a minimum of the reactants and one of the products showed no saddle above both, so the top is the highest minimum on it.", "top_above_the_reactants_eV": {"rev-vdW-DF2": 1.23, "r²SCAN+rVV10": 1.21, "optB88-vdW": 1.2, "RPBE": 1.27, "range": "0.07 eV, 6% of their mean size (0.03 eV without RPBE)"}, "reaction_energy_eV": {"rev-vdW-DF2": 0.94, "r²SCAN+rVV10": 0.85, "optB88-vdW": 0.96, "RPBE": 1.27, "range": "0.42 eV, 42% of their mean size (0.11 eV without RPBE)", "signs": "agree"}, "rates": {"about": "By transition-state theory, at kT/h over the highest in free energy of the top and the two sides, with no tunnelling, diffusion or count of equivalent paths. Where two fragments meet, a constant is per site, and is to be multiplied by both coverages. The adsorbate's atoms vibrate harmonically on a rigid slab, with imaginary modes and those under 50 cm⁻¹ raised to that, which understates the entropy of what is loosely bound.", "°C": [200, 300, 400], "forward": {"rev-vdW-DF2_zero_point_change_to_the_top_eV": -0.01, "rev-vdW-DF2_prefactor_over_the_top_at_300_°C_per_s": "6.8e+12", "log10_rate_constant_per_s": {"rev-vdW-DF2": [-0.2, 2.1, 3.8], "r²SCAN+rVV10": [0.0, 2.3, 3.9], "optB88-vdW": [0.1, 2.4, 4.0], "RPBE": [-0.9, 1.5, 3.2], "range": [1.0, 0.9, 0.8], "range_without_RPBE": [0.3, 0.3, 0.2]}}, "backward": {"rev-vdW-DF2_zero_point_change_to_the_top_eV": 0.0, "rev-vdW-DF2_prefactor_over_the_top_at_300_°C_per_s": "2.0e+13", "log10_rate_constant_per_s": {"rev-vdW-DF2": [10.2, 10.8, 11.2], "r²SCAN+rVV10": [9.5, 10.2, 10.7], "optB88-vdW": [10.8, 11.3, 11.6], "RPBE": [13.0, 13.1, 13.1], "range": [3.5, 2.9, 2.4], "range_without_RPBE": [1.3, 1.1, 0.9]}}}, "in_rev-vdW-DF2": {"apart": {"Ti(CH3CH(CH3)O)*": "Ti to 4 Si and 2 Ti", "Ti*": "Ti to 4 Si and 2 Ti", "CH3CH(CH3)O*": "O to 1 Si and 1 Ti"}, "along_the_path": {"before": {"eV_against_the_top_on_the_structures_mesh": -0.59, "parting_Ti1–O12_Å": 2.06, "bonded": "Ti to 4 Si and 2 Ti; O to 1 Si"}, "top": {"eV_against_the_top_on_the_structures_mesh": 0.0, "parting_Ti1–O12_Å": 3.55, "bonded": "Ti to 4 Si and 4 Ti; O to 1 Si"}, "after": {"eV_against_the_top_on_the_structures_mesh": 0.0, "parting_Ti1–O12_Å": 3.55, "bonded": "Ti to 4 Si and 4 Ti; O to 1 Si"}}, "at_the_top": {"bonds_to_the_slab_Å": {"Ti1–Ti(s)": [2.48, 3.34, 3.34, 3.39], "Ti1–Si(s)": [2.56, 2.66, 2.68, 2.75], "O12–Si(s)": [1.68]}, "own_bonds_Å": {"C2–C6": 1.52, "C6–C8": 1.52, "C6–O12": 1.44}, "bader_charge_e": 0.15, "bader_charges_e": {"Ti1": 0.97, "C2": 0.03, "C6": 0.49, "C8": 0.03, "O12": -1.33}, "work_function_eV": {"clean": 4.68, "with_it": 4.32}, "d_band_centre_of_the_bonded_atoms_when_clean_eV": 1.11, "moment_of_the_cell_μB": 0.82, "largest_move_of_a_slab_atom_Å": 0.64, "wavenumbers_cm-1": "35 59 68 84 162 180 186 208 224 249 305 405 431 608 838 902 917 939 1088 1123 1155 1311 1323 1345 1362 1425 1431 1439 1452 2826 2933 2943 2999 3009 3010 3018", "structure_Å": "Ti1 0.00 0.00 0.49; C2 -3.93 3.13 3.58; H3 -3.15 3.32 4.33; H4 -4.00 4.02 2.93; H5 -4.90 3.00 4.09; C6 -3.59 1.90 2.75; H7 -4.39 1.75 1.99; C8 -3.45 0.64 3.58; H9 -3.21 -0.22 2.94; H10 -2.65 0.76 4.33; H11 -4.39 0.41 4.11; O12 -2.35 2.15 2.06; Ti(s) 0.04 -0.08 -1.98; Ti(s) 2.95 -0.75 -1.01; Ti(s) -2.92 -0.70 -0.96; Ti(s) -0.15 3.00 -0.97; Si(s) -1.04 -2.25 -0.51; Si(s) 1.79 1.52 -0.53; Si(s) 1.29 -2.38 0.04; Si(s) -2.00 1.76 0.47"}}, "notes": ["Another path has a saddle in rev-vdW-DF2, at +0.29 eV from this top."], "run_times": ["a search for a fragment's poses with the learned potential PET-MAD (84 atoms): 510 s on 16 vCPUs (AMD EPYC).", "a search for a step's saddles with the learned potential PET-MAD (84 atoms): 1,351 s on 16 vCPUs (AMD EPYC).", "rev-vdW-DF2 search for a saddle and its ends in our DFT code, with the learned potential PET-MAD choosing the steps, 2 runs (84 atoms): 1,084 to 2,645 s each on 16 vCPUs (AMD EPYC).", "rev-vdW-DF2 relaxation of a slab in our DFT code (72 atoms): 25 s on 16 vCPUs (AMD EPYC).", "rev-vdW-DF2 single point on a slab in our DFT code, with a search for lower electronic states, 3 runs (72 to 84 atoms): 14 to 272 s each on 16 vCPUs (AMD EPYC).", "r²SCAN+rVV10 single point on a slab in our DFT code, with a search for lower electronic states, 2 runs (72 to 84 atoms): 85 to 312 s each on 16 vCPUs (AMD EPYC).", "optB88-vdW single point on a slab in our DFT code, with a search for lower electronic states, 2 runs (72 to 84 atoms): 27 to 219 s each on 16 vCPUs (AMD EPYC, Intel Xeon).", "RPBE single point on a slab in our DFT code, with a search for lower electronic states, 2 runs (72 to 84 atoms): 19 to 187 s each on 16 vCPUs (AMD EPYC).", "searches for saddles and their ends with a learned potential, and not DFT (84 atoms): 29 s on one shared H100.", "rev-vdW-DF2 force constants of an adsorbate by finite differences in our DFT code, 2 runs (84 atoms): 827 to 870 s each on 16 vCPUs (AMD EPYC)."]}